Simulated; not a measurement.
{"formula": "RbMnUSe3", "space_group": "Cmcm", "property": "electric field gradients and quadrupole couplings", "method": {"name": "r²SCAN+rVV10", "program": "dft", "known_error": "In our tests on 74 crystals, none a known magnet or with a U, 83 quadrupole couplings lay typically 10% from the measured ones, but small ones can be far off, and in four salts with nearly degenerate d orbitals Fe's Mössbauer splittings were mostly 1.6 to 3 times too large."}, "notes": ["The gradients are for atoms at rest. Vzz is the tensor's principal value of largest size. A coupling is the size of eQVzz/h, for the isotope's tabulated quadrupole moment Q (Stone, IAEA, INDC(NDS)-0833, 2021). A site's number counts its element's sites in the structure's order.", "Spin–orbit coupling is left out, which can move the gradients at and beside U. In our tests it moved some heavy elements' by next to nothing, and Bi's in Bi₂Se₃ by over half.", "The gradients are those of the magnetic state, whose order, uneven filling of the orbitals or slight distortion can give a site a gradient or an asymmetry that the structure's symmetry forbids. Where it makes a site's atoms differ, the largest is given. An NQR line leaves out the hyperfine field of that order, which would split it.", "The remaining notes are on the crystal's structure and ground state.", "A partly filled 5f shell has several states in r²SCAN, and a calculation can end in one that is up to 0.1 eV per atom above the lowest, with another gap and another ranking of the magnetic orders.", "The ground state's moments on uranium are the spins alone, without the orbital moments that spin–orbit coupling brings. The real moments on uranium, and their order, may be quite different, or they may vanish.", "r²SCAN puts the filled 5f levels of uranium too high and the empty ones too low, which can close a gap, and then makes its magnetic order unreliable.", "Without a U, r²SCAN+rVV10 can turn an insulating sulfide or selenide with moments into a metal, as r²SCAN did GaV₄S₈ in our tests, though most such metals had no gap in HSE06 either.", "r²SCAN+rVV10 can give a metal moments that are too large, or that the real one lacks, and can choose the wrong order."], "caution": "Some of these results are doubtful; see the notes after them.", "structure": {"cell": {"a": 4.18, "b": 15.022, "c": 11.094}, "sites": [["Rb", "4c", 0, 0.2596, 0.25], ["Mn", "4c", 0, 0.5398, 0.25], ["U", "4a", 0, 0, 0], ["Se", "4c", 0, 0.9408, 0.25], ["Se", "8f", 0, 0.3717, 0.5608]], "relaxed_in": "r²SCAN+rVV10", "starting_structure": "a calculated one from the Open Quantum Materials Database"}, "values": {"sites": {"Rb": {"Vzz_1e21_V_per_m2": 1.28, "asymmetry": 0.61, "isotope": "87Rb", "quadrupole_coupling_size_MHz": 4.15, "highest_NQR_line_MHz": 2.2}, "Mn": {"Vzz_1e21_V_per_m2": -4.24, "asymmetry": 0.07, "Vzz_axis": "along c", "isotope": "55Mn", "quadrupole_coupling_size_MHz": 33.9, "highest_NQR_line_MHz": 10.1}, "U": {"Vzz_1e21_V_per_m2": null}, "Se1": {"Vzz_1e21_V_per_m2": 6.11, "asymmetry": 0.9}, "Se2": {"Vzz_1e21_V_per_m2": 6.88, "asymmetry": 0.01}}}, "ground_state": {"method": "r²SCAN+rVV10", "program": "dft", "energy_above_hull_meV_per_atom": 10, "magnetic_order": "ferrimagnetic", "kind_of_order_is_decided_in_this_method": false}, "notes_on_the_results": {"notes": ["In 10²¹ V/m², Vzz comes out as +12.4 (asymmetry 0.45) at U. That isn't given as a value, since the f shell may be partly filled, and this calculation can't be relied on for which of its orbitals are filled.", "By Löwdin's projections, Mn's d orbitals hold 5.47 electrons, and dxy + dx²−y² − (dxz + dyz)/2 − dz² is −0.09, with z along the axis of Vzz. These counts move charge from anions to cations, so they compare only between sites with like neighbours, and to about 0.03 electron. A positive imbalance makes Vzz more positive, but uneven p orbitals, which aren't counted, often outweigh it.", "At Rb, Se1 and Se2, a coarser mesh of k-points may change the gradient by up to a quarter, or by 0.04 × 10²¹ V/m² where it is small.", "Where the asymmetry is near 1, Vzz's sign and axis say little.", "The remaining notes are on the crystal's structure and ground state.", "The magnetic order is undecided, since the lowest states are too close to rank with confidence."]}, "run_times": {"this_property": ["r²SCAN+rVV10 single point with electric field gradients, 2 runs (12 atoms, spin-polarised): 2.9 min (288 k-points) and 6.0 min (600 k-points) on 16 vCPUs (Intel Xeon).", "r²SCAN+rVV10 single point (12 atoms, 288 k-points, spin-polarised): 3.9 min on 16 vCPUs (Intel Xeon).", "Together these used 3.4 vCPU-hours."]}}